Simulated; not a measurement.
{"formula": "KCuNpS3", "space_group": "Cmcm", "property": "lattice thermal conductivity", "of": {"temperature_K": 300}, "method": {"name": "the phonons' Boltzmann equation with three-phonon, four-phonon and isotope scattering but none by spins, and wave-like tunnelling between branches, on forces from r²SCAN", "program": "The DFT code, phono3py 4.13 and FourPhonon 1.3, with our own scripts for the force constants", "known_error": "In our test of r²SCAN near 300 K on 44 crystals that are bonded in three dimensions, it lay typically 13% above single crystals' measured values and 50% above polycrystals', and one in ten was off by a factor of 2. None of those was a metal or a magnet, or held hydrogen."}, "notes": ["The conductivity is a mean over directions, for the perfect lattice as it is at 0 K, whether or not that survives to this temperature.", "The force constants were fitted to the forces in 110 randomly displaced supercells, with Born charges found by perturbation theory with PBEsol+U, on the crystal as relaxed in that, with a U of 4 eV on Np.", "The forces are those of the ferromagnetic state that was calculated, at 0 K. Heat that the spins carry is left out, and so is their scattering of phonons. That scattering would lower the lattice's part, above all where the spins are disordered. In our test at 300 K, MnF₂, MnO and MnTe, and NiO and Fe₂O₃ with a U, came out at 0.7 to 1.4 times their measured conductivities, but Cr₂O₃ at 3.4 times.", "The strongest bonds set the cubic forces' share, which says little of a loosely held atom.", "The carriers' medians are weighted by the heat that each mode carries, and that of the free path needn't be the product of the other two. These medians follow whichever modes still carry the heat, so more scattering can raise them.", "The carriers' speed along a direction is only its part that way, and the figures that name no direction are of the mean.", "Branches are counted from the lowest at each wavevector.", "The phonons' mesh has 750 wavevectors, and a listed mode's share of the heat is that of all its equivalent wavevectors together. The modes nearest Γ also stand for the longer waves that the mesh misses, so their shares, and those of the lowest frequencies, depend on the mesh. The four-phonon rates are sampled at random, so the lifetime and share of a mode that is scattered mostly that way can be far off.", "Tunnelling between branches is in the conductivity, and is left out of the shares of the heat and of the medians.", "An element's sites are numbered in the order in which the structure lists them.", "The heat capacity and the diffusivity too are the vibrations' alone.", "Np is taken as one isotope, and the defects that radioactive decay leaves in a real crystal, which lower its conductivity, are left out.", "Wavevectors q are in the reciprocal axes of the conventional cell. After ≡ comes the shortest equivalent one.", "The vibrations are calculated without spin–orbit coupling, which can shift them with such heavy atoms.", "We haven't tested the vibrations of any compound of Np, Pu, Am or Cm against measurement.", "The remaining notes are on the crystal's structure and ground state.", "A partly filled 5f shell has several states in r²SCAN, and a calculation can end in one that is up to 0.1 eV per atom above the lowest, with another gap and another ranking of the magnetic orders.", "The ground state's moments on neptunium are the spins alone, without the orbital moments that spin–orbit coupling brings. The real moments on neptunium, and their order, may be quite different, or they may vanish.", "r²SCAN puts the filled 5f levels of neptunium too high and the empty ones too low, so the real gap may be much wider than r²SCAN's.", "r²SCAN can choose the wrong magnetic order, or give one to a crystal that really has none."], "caution": "The crystal's structure or ground state is in some doubt; see the notes after the results.", "structure": {"cell": {"a": 3.982, "b": 13.916, "c": 10.31}, "sites": [["K", "4c", 0, 0.2569, 0.25], ["Cu", "4c", 0, 0.5329, 0.25], ["Np", "4a", 0, 0, 0], ["S", "4c", 0, 0.939, 0.25], ["S", "8f", 0, 0.3768, 0.5644]], "relaxed_in": "r²SCAN", "starting_structure": "a measured one from the Crystallography Open Database"}, "values": {"conductivity_W_per_m_K": 2.9, "conductivity_by_axis_W_per_m_K": {"a": 4.7, "b": 0.67, "c": 3.2}, "isotopically_pure_conductivity_W_per_m_K": 2.9, "conductivity_in_100_nm_grains_W_per_m_K": 2.0, "conductivity_by_axis_within_one_100_nm_grain_W_per_m_K": {"a": 3.2, "b": 0.48, "c": 2.3}, "frequency_below_which_heat_is_carried_in_100_nm_grains_cm-1": {"50%": 53, "90%": 99}, "percent_of_heat_by_the_lowest_three_branches_in_100_nm_grains": 52, "lattice_thermal_diffusivity_mm2_per_s": 1.8, "isochoric_heat_capacity_MJ_per_m3_K": 1.63, "heat_carriers": {"median_free_path_nm": 35, "median_speed_km_per_s": 2.3, "median_lifetime_ps": 15, "percent_of_heat_capacity_that_carries_half_the_heat": 1.1}, "heat_carriers_along_the_best_direction": {"median_speed_km_per_s": 2.1, "median_lifetime_ps": 16, "percent_of_heat_capacity_that_carries_half_the_heat": 0.68}, "heat_carriers_along_the_worst_direction": {"median_speed_km_per_s": 1.2, "median_lifetime_ps": 22, "percent_of_heat_capacity_that_carries_half_the_heat": 0.17}, "frequency_below_which_heat_is_carried_cm-1": {"50%": 48, "90%": 91}, "percent_of_heat_by_frequency_cm-1": {"0 to 40": 43, "40 to 60": 27, "60 to 80": 14, "80 to 100": 9, "100 to 120": 2, "over 120": 5}, "percent_of_heat_by_branch": {"1": 17, "2": 17, "3": 26, "4": 11, "5": 14, "6": 1, "7 to 36": 14}, "modes_that_carry_the_most_heat": [{"branch": 3, "at": "q = (1/15, 0, 0)", "equivalent_wavevectors": 2, "frequency_cm-1": 25, "speed_km_per_s": 4.3, "lifetime_ps": 81, "percent_of_heat": 4.0}, {"branch": 3, "at": "q = (0, 1/5, 1/5)", "equivalent_wavevectors": 4, "frequency_cm-1": 31, "speed_km_per_s": 4.2, "lifetime_ps": 28, "percent_of_heat": 2.4}, {"branch": 3, "at": "q = (1/15, 1/5, 1/5)", "equivalent_wavevectors": 8, "frequency_cm-1": 38, "speed_km_per_s": 3.7, "lifetime_ps": 18, "percent_of_heat": 2.1}, {"branch": 3, "at": "q = (0, 0, 1/5)", "equivalent_wavevectors": 2, "frequency_cm-1": 31, "speed_km_per_s": 4.4, "lifetime_ps": 32, "percent_of_heat": 2.0}, {"branch": 2, "at": "q = (1/15, 0, 1/5)", "equivalent_wavevectors": 4, "frequency_cm-1": 25, "speed_km_per_s": 2.9, "lifetime_ps": 47, "percent_of_heat": 1.9}, {"branch": 3, "at": "q = (1/15, 0, 1/5)", "equivalent_wavevectors": 4, "frequency_cm-1": 37, "speed_km_per_s": 4.0, "lifetime_ps": 22, "percent_of_heat": 1.7}, {"branch": 4, "at": "q = (2/15, 1/5, 1/5)", "equivalent_wavevectors": 8, "frequency_cm-1": 55, "speed_km_per_s": 3.6, "lifetime_ps": 17, "percent_of_heat": 1.6}, {"branch": 3, "at": "q = (2/15, 1/5, 0)", "equivalent_wavevectors": 4, "frequency_cm-1": 49, "speed_km_per_s": 3.8, "lifetime_ps": 29, "percent_of_heat": 1.5}], "heat_capacity_weighted_anharmonic_linewidth_percent_of_frequency": 2.8, "cubic_forces_at_classical_thermal_displacements_percent_of_harmonic": 22, "four_phonon_percent_of_heat_carrying_phonons_scattering": 17, "tunnelling_percent_of_conductivity": 4}, "ground_state": {"method": "r²SCAN", "program": "dft", "energy_above_hull_meV_per_atom": 0, "magnetic_order": "ferromagnetic", "kind_of_order_is_decided_in_this_method": false}, "notes_on_the_results": {"notes": ["The conductivity would be 27% higher without four-phonon scattering, and 2% lower in the relaxation-time approximation.", "Our own correction for the longest sound waves, which phono3py's mesh samples poorly, gives 10% of the conductivity.", "The grains' walls are taken to scatter every phonon. The conductivity in grains includes 0.11 W/(m K) of tunnelling, which was calculated again with the walls' scattering added to the modes' widths. The values by axis within one grain include tunnelling.", "Tunnelling isn't calculated again for the mean values without four-phonon scattering and with one isotope of each element, but is held at 0.11 W/(m K).", "By the fitted force constants, the lowest optical mode at Γ is 51 cm⁻¹, with 66% of its kinetic energy on Np, 18% on K and 16% on S (14% on S2); and the lowest mode of the waves that double the cell, at the zone-boundary point q = (1, 0, 0) ≡ (0, 1, 0), is 12 cm⁻¹, moving the atoms mostly along c, with 55% of its kinetic energy on Np, 22% on S (17% on S2) and 14% on Cu. Under 40 cm⁻¹ the fit can be off by tens of cm⁻¹, and can hide a weak instability. A mode can be low because its atoms are heavy, so these shares needn't show which atom is held most loosely.", "A separate calculation of its harmonic spectrum, by frozen waves, found no imaginary mode at its own wavevectors.", "The remaining notes are on the crystal's structure and ground state.", "The magnetic order is undecided, since the states that were compared may fill their orbitals differently.", "An earlier run with moments ended about 31 meV per atom below the ground state that is given, in a state of the electrons that the final runs didn't find again. So the crystal's energy is probably too high by about that, and the differences between its magnetic orders are in doubt."]}, "run_times": {"this_property": ["Drawing of randomly displaced supercells: 2 s on 4 vCPUs (AMD EPYC).", "r²SCAN single point, 103 runs (spin-polarised): from 1.9 min (36 atoms, 2×2×2 k-mesh) to 39 min (48 atoms, 2×2×2 k-mesh) on 16 vCPUs, summing to 20 h.", "r²SCAN single point, 19 runs (60 atoms, spin-polarised): from 8.7 min (2×2×2 k-mesh) to 81 min (8 k-points) on 32 vCPUs, summing to 9.9 h.", "r²SCAN single point, with its SCF unconverged, 10 runs (60 atoms, spin-polarised): from 11 min (8 k-points) to 42 min (24 k-points) on 16 vCPUs (AMD EPYC), summing to 2.7 h.", "PBEsol+U single point, 5 runs (12 atoms, spin-polarised): from 13 s (24 k-points, light settings) to 58 s (144 k-points) on 4 vCPUs (AMD EPYC), summing to 3.0 min.", "PBEsol+U search for the lowest filling of the orbitals, 2 runs (12 atoms, 12 k-points, spin-polarised, light settings): 16 s to 3.0 min each on 4 vCPUs (AMD EPYC).", "PBEsol+U relaxation (12 atoms, 80 k-points, spin-polarised, 7 steps): 70 s on 16 vCPUs (AMD EPYC).", "PBEsol+U single point with band energies, 2 runs (12 atoms, 144 k-points, spin-polarised): 30 s (bands at 50 k-points) and 38 s (bands at 67 k-points) on 16 vCPUs (AMD EPYC).", "PBEsol+U DFPT permittivity and Born charges with their ground state (12 atoms, 96 k-points, 96-point k-mesh for the field's response in a reduced basis, spin-polarised): 5.4 min on 16 vCPUs (AMD EPYC).", "phono3py and FourPhonon, phonon Boltzmann transport with three-phonon scattering and randomly sampled four-phonon processes, after a fit of force constants to given forces (12 atoms, 750 three-phonon q-points): 4.2 min on 16 vCPUs (AMD EPYC).", "Together these used 686 vCPU-hours."]}}